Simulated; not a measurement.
{"formula": "Y2Co(SO4)2(TeO3)2", "space_group": "P-1", "property": "band gap", "method": {"name": "HSE06, without phonons or spin–orbit coupling, but for the values that name the coupling", "program": "dft", "known_error": "In our tests on 44 magnetic insulators of 3d metals, HSE06 missed the measured gap, mostly an edge of absorption, by 0.7 eV on average, and was usually too wide."}, "notes": ["The least direct gap is taken within one spin.", "Excitations within a partly filled d shell can absorb light far below this gap.", "That is with the moments along c, and is only an estimate, since a magnet's band edges may be other states in the two methods.", "Coordinates of k are in the reciprocal axes of the conventional cell.", "The remaining notes are on the crystal's structure and ground state.", "r²SCAN+U can choose the wrong magnetic order, or give one to a crystal that really has none."], "caution": "The crystal's structure or ground state is in some doubt; see the notes after the results.", "values": {"band_gap_eV": 4.74, "gap_type": "indirect", "valence_top_at": "zone-boundary point k = (0.5, 0, 0.5)", "conduction_bottom_at": "Γ", "least_direct_gap_eV": 4.8, "least_direct_gap_at": "zone-boundary point k = (0, 0, 0.5)", "band_gap_with_spin_orbit_eV": 4.73, "sizes_of_the_largest_moments_within_atomic_spheres_μB": {"Co": 2.63}}, "structure": {"cell": {"a": 5.264, "b": 7.812, "c": 8.092, "alpha": 64.54, "beta": 72.8, "gamma": 85.85}, "sites": [["Y", "2i", 0.0814, 0.2517, 0.5181], ["Co", "1a", 0, 0, 0], ["Te", "2i", 0.5156, 0.2731, 0.8386], ["S", "2i", 0.233, 0.7548, 0.7488], ["O", "2i", 0.0928, 0.5944, 0.7552], ["O", "2i", 0.1298, 0.7748, 0.9291], ["O", "2i", 0.1795, 0.9254, 0.586], ["O", "2i", 0.2497, 0.5612, 0.3963], ["O", "2i", 0.2525, 0.9226, 0.169], ["O", "2i", 0.2762, 0.1942, 0.749], ["O", "2i", 0.479, 0.2712, 0.2864]], "relaxed_in": "r²SCAN+U (U = 2.3 eV on Co)", "starting_structure": "a calculated one from the Materials Cloud three-dimensional crystals database, as copied in the data set Massive Atomic Diversity"}, "ground_state": {"method": "r²SCAN+U", "program": "dft", "energy_above_hull_meV_per_atom": 0, "band_gap_eV": 3.66, "band_gap_with_spin_orbit_eV": 3.65, "magnetic_order": "ferromagnetic", "kind_of_order_is_decided_in_this_method": false}, "notes_on_the_results": {"notes": ["Both edges belong to the minority spin.", "The gap with spin–orbit coupling is HSE06's, less the 0.01 eV that the coupling takes from the gap in r²SCAN+U on this structure.", "The remaining notes are on the crystal's structure and ground state.", "The magnetic order is undecided, since the lowest states are too close to rank with confidence.", "The gap depends on the order: in r²SCAN+U and on the same k-points, another state, with opposed spins and no net moment, has a gap that is 0.05 eV wider."]}, "run_times": {"this_property": ["HSE06 single point with band energies (21 atoms, 24 k-points, bands at 5 k-points, spin-polarised): 10 min on 16 vCPUs (AMD EPYC)."]}}